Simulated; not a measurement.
{"material": "amorphous SiO₂/largely crystalline HfO₂ with an oxide layer of 75% Ti and 25% Pm", "family": "dipole layers between amorphous silica and largely crystalline hafnia", "design": {"dopant": "Ti", "codopant": "Pm", "share": 25}, "added_cations_1e14_per_cm2": {"Pm": 1.81, "Ti": 5.44}, "method": "Learned potentials made this structure. NEP89 quenched the two films, and PET-MAD relaxed them, and then, with every mass set to 25 u, melted the middle of the stack at 5000 K, held it at 3200 K for 4.5 ps, cooled it to 1400 K in 9 ps and then to 100 K, and relaxed it. r²SCAN in our DFT code at 500 eV (PAW, Γ point, dipole correction) then relaxed it for up to 12 steps, towards 0.12 eV/Å. Atoms tagged 0 stayed where the potentials put them, and those tagged 2 moved as one body. The undoped stacks' and crystalline oxides' values were calculated beforehand in our DFT code, with the same PAW files. A threshold shift is the vacuum step of a blank, which is the same stack with a layer of HfO₂, less this stack's. The learned potential is poor for open 4f shells, so it melted La in place of Pm, and only the DFT relaxation tells the two apart. There Pm is trivalent, with its 4f electrons held in the core, so their levels are left out of the gap.", "check_against_measurements": "This method missed its check: for six elements, differences between mean shifts were 0.32 V off, where 0.25 was allowed and predicting no change gives 0.44. That supports a large change's direction, and not its size. The other quantities are unchecked. No measured shift was compared for Pm. Measured with Ti alone, in other stacks: about +0.25 V for 1 nm of its oxide (Maeng et al., Applied Physics Letters 96, 082905, 2010).", "limits": "There is no silicon channel, gate metal or fixed charge, and the layer was put at the interface by hand. The potentials have no explicit long-range electrostatics. PET-MAD's energies favour large dipoles more than r²SCAN's do, so it probably exaggerates differences between layers. The slab's free faces can set its gap. The melt's height is fixed by an assumed volume for each oxide, which the added thickness mostly repeats.", "note": "This is one small glass. Its step scatters from glass to glass by 0.6 to 1.2 V, depending on the layer, so only the mean of many is a prediction. A state's shares are as our DFT code divides it among the atoms, and another division would give other shares.", "caution": "Some of these results are doubtful; see the notes after them.", "zero_of_the_shifts": "The blank only adds HfO₂ to HfO₂, which should shift nothing, yet its vacuum step lies 0.26 ± 0.05 V from that of the stack with no layer, for an unknown cause. So the zero of these shifts is unsure by about that much, and those from the blank were mostly more negative than the measured ones. This layer's mean shift is negative from the blank and positive from the stack with no layer, so the calculation doesn't show which way it moves a threshold.", "threshold_shift_of_all_cells_V": {"mean": -0.133, "standard_error": 0.073, "cells": 127, "mean_from_the_stack_with_no_layer": 0.135}, "r2SCAN": {"vacuum_step_hafnia_less_silica_eV": -2.172, "slab_gap_eV": 3.221, "highest_filled_state_shares": {"O": 0.95, "Si": 0.02, "Hf": 0.0, "Pm": 0.01, "Ti": 0.01}, "lowest_empty_state_shares": {"O": 0.19, "Si": 0.0, "Hf": 0.03, "Pm": 0.01, "Ti": 0.77}, "threshold_shift_V": 0.628, "largest_force_left_eV_per_angstrom": 0.098, "dopants": {"Pm": {"effective_coordination_number": 4.77, "oxygen_bond_angstrom": 2.375, "share_of_its_oxygens_on_Si": 0.45, "share_of_its_oxygens_on_Hf": 0.55}, "Ti": {"effective_coordination_number": 4.23, "oxygen_bond_angstrom": 1.86, "share_of_its_oxygens_on_Si": 0.29, "share_of_its_oxygens_on_Hf": 0.58}}, "Si_O_Si_bridges": 42, "oxygens_on_one_Si": 13, "O_O_bonds": 0}, "structure_from_the_learned_potentials": {"cell_angstrom": [10.5, 10.5, 29.0], "elements": "O Si Si Si O O O Si O O O O O O O Si O O Si Si O O Si O O Si O O Si O Si O Si O Si O O O Si O O O O O Si Si O O O Si O O O O Si O O Si O O O O O Si O Si O Si Si Si O O O O O Hf O Hf O O Hf Hf Hf Hf Hf O O O Hf O O O O Hf O Hf O O O O O O O O O O O O O Hf O Hf Hf O Hf Hf O O O O Hf Hf O O O Hf O O Hf O Hf Hf Hf O O O Hf O O O O Hf O O O O Pm O O O O O O Ti Ti Ti O Ti Pm Ti O O O O O Ti O", "tags": "11101010011010101100010010001110100001111110111101101010100001010011101011112111111121212122222122121222122212212221111121112221112222112212212111111111111111111111111", "positions_angstrom": [[3.374, 9.545, 15.151], [6.286, 8.554, 10.373], [1.077, 8.167, 12.169], [6.634, 8.382, 7.457], [4.521, 8.046, 13.104], [3.826, 2.789, 8.772], [9.218, 6.304, 14.107], [9.465, 2.589, 8.225], [0.504, 2.255, 7.761], [5.564, 2.89, 13.044], [0.037, 7.597, 11.023], [0.215, 10.23, 7.718], [4.838, 9.198, 10.684], [9.564, 5.928, 6.037], [6.044, 6.942, 10.393], [0.152, 10.073, 6.083], [0.04, 2.645, 11.725], [7.334, 9.026, 11.508], [8.408, 1.641, 5.788], [4.251, 2.934, 7.232], [5.741, 6.997, 7.459], [2.108, 1.851, 16.108], [5.97, 5.375, 7.38], [7.142, 5.053, 6.316], [6.103, 0.561, 12.572], [5.689, 0.572, 6.05], [8.088, 7.968, 6.914], [10.138, 7.206, 8.348], [9.954, 1.456, 10.801], [1.209, 7.179, 13.471], [7.599, 10.366, 12.408], [8.391, 1.663, 7.423], [3.639, 3.108, 10.339], [6.766, 9.087, 8.899], [2.854, 0.858, 6.096], [1.548, 0.157, 5.424], [4.211, 0.313, 5.38], [0.759, 0.814, 9.951], [9.997, 6.562, 9.863], [6.769, 2.838, 18.067], [3.567, 10.43, 12.64], [6.944, 4.651, 11.45], [2.104, 3.506, 10.506], [4.683, 4.481, 6.933], [6.964, 5.622, 10.142], [3.59, 2.337, 15.588], [4.481, 4.334, 10.979], [9.101, 2.322, 9.737], [3.076, 2.492, 6.171], [3.869, 8.981, 11.947], [0.166, 5.095, 10.156], [6.43, 4.784, 8.815], [8.416, 6.279, 9.974], [9.149, 4.119, 7.828], [5.539, 4.294, 12.208], [2.651, 0.53, 7.706], [2.511, 8.29, 11.414], [9.586, 7.378, 6.814], [9.504, 0.503, 5.389], [8.792, 3.213, 5.389], [6.974, 1.133, 5.199], [0.939, 4.743, 12.639], [6.045, 9.573, 6.544], [4.651, 1.368, 12.669], [5.433, 1.809, 7.086], [8.686, 4.574, 6.334], [8.839, 0.597, 11.581], [7.985, 6.56, 15.114], [0.774, 4.019, 11.227], [1.196, 0.878, 8.34], [8.134, 10.161, 13.9], [10.424, 8.464, 5.917], [8.586, 2.642, 19.924], [4.908, 1.672, 16.302], [1.445, 2.682, 20.101], [8.468, 6.753, 18.423], [10.236, 1.3, 21.986], [3.219, 4.042, 19.704], [4.982, 7.938, 20.131], [2.812, 10.338, 17.834], [5.167, 1.552, 18.347], [10.269, 4.085, 19.578], [10.232, 9.471, 19.729], [6.715, 9.368, 19.669], [6.736, 5.079, 23.374], [8.507, 5.187, 19.91], [4.987, 9.031, 23.739], [5.108, 2.711, 20.117], [4.987, 7.663, 22.268], [9.351, 3.716, 15.005], [3.231, 3.829, 21.788], [6.735, 6.547, 21.98], [10.239, 3.829, 21.791], [10.235, 5.078, 23.377], [3.233, 1.3, 21.983], [1.864, 0.18, 14.223], [4.982, 3.782, 23.739], [1.488, 9.028, 23.74], [8.583, 7.303, 16.424], [10.234, 6.548, 21.984], [1.502, 0.039, 19.946], [1.487, 3.781, 23.751], [1.484, 0.971, 23.801], [8.485, 0.974, 23.8], [1.505, 7.969, 20.13], [8.482, 6.226, 23.798], [6.742, 3.827, 21.791], [4.986, 0.972, 23.793], [4.919, 5.236, 19.804], [4.986, 2.413, 22.267], [6.743, 9.076, 21.785], [1.546, 1.444, 18.377], [1.485, 7.663, 22.265], [1.484, 6.224, 23.798], [8.486, 7.665, 22.266], [1.326, 6.737, 18.462], [10.181, 5.589, 18.137], [8.455, 0.01, 19.934], [8.707, 1.669, 16.517], [1.508, 5.21, 19.878], [10.235, 10.325, 23.371], [3.186, 9.337, 19.686], [3.299, 7.942, 18.207], [6.943, 7.643, 14.442], [3.237, 6.549, 21.984], [6.738, 10.328, 23.37], [10.238, 9.077, 21.784], [6.618, 8.065, 18.166], [6.757, 4.157, 19.65], [8.429, 7.969, 20.098], [1.485, 2.416, 22.275], [8.487, 2.417, 22.273], [3.234, 10.324, 23.37], [8.49, 3.783, 23.75], [3.919, 3.925, 15.638], [10.266, 8.147, 18.245], [3.234, 5.077, 23.375], [6.739, 1.299, 21.98], [6.749, 5.577, 18.139], [4.987, 6.225, 23.801], [8.489, 9.031, 23.741], [5.051, 6.745, 18.408], [3.235, 9.076, 21.783], [0.141, 1.246, 14.626], [3.322, 2.542, 18.352], [3.128, 5.347, 17.956], [9.183, 9.775, 15.746], [0.167, 2.947, 17.843], [4.908, 10.48, 19.651], [1.384, 4.762, 15.394], [0.83, 9.624, 12.866], [0.989, 9.594, 15.795], [6.905, 0.318, 18.098], [2.526, 8.895, 16.507], [5.298, 6.935, 14.26], [8.437, 1.363, 18.487], [4.077, 1.831, 11.208], [0.422, 5.653, 14.074], [7.006, 3.111, 15.429], [10.344, 2.588, 15.836], [10.146, 0.418, 18.184], [5.195, 5.425, 13.299], [1.787, 7.066, 16.46], [3.548, 1.755, 14.021], [4.414, 6.694, 15.933], [2.957, 5.464, 16.126], [7.034, 5.29, 15.39]]}, "structure_after_r2SCAN": {"cell_angstrom": [10.5, 10.5, 29.0], "elements": "O Si Si Si O O O Si O O O O O O O Si O O Si Si O O Si O O Si O O Si O Si O Si O Si O O O Si O O O O O Si Si O O O Si O O O O Si O O Si O O O O O Si O Si O Si Si Si O O O O O Hf O Hf O O Hf Hf Hf Hf Hf O O O Hf O O O O Hf O Hf O O O O O O O O O O O O O Hf O Hf Hf O Hf Hf O O O O Hf Hf O O O Hf O O Hf O Hf Hf Hf O O O Hf O O O O Hf O O O O Pm O O O O O O Ti Ti Ti O Ti Pm Ti O O O O O Ti O", "tags": "11101010011010101100010010001110100001111110111101101010100001010011101011112111111121212122222122121222122212212221111121112221112222112212212111111111111111111111111", "positions_angstrom": [[3.622, 9.668, 14.956], [6.337, 8.553, 10.365], [1.144, 8.152, 12.07], [6.634, 8.382, 7.457], [4.547, 8.073, 12.978], [3.826, 2.789, 8.772], [9.355, 6.273, 13.755], [9.465, 2.589, 8.225], [0.504, 2.255, 7.761], [5.688, 2.906, 13.019], [0.058, 7.596, 10.982], [0.215, 10.23, 7.718], [4.892, 9.226, 10.594], [9.564, 5.928, 6.037], [6.093, 6.946, 10.394], [0.152, 10.073, 6.083], [0.012, 2.687, 11.718], [7.386, 9.009, 11.5], [8.408, 1.641, 5.788], [4.251, 2.934, 7.232], [5.741, 6.997, 7.459], [2.283, 1.956, 15.943], [5.97, 5.375, 7.38], [7.142, 5.053, 6.316], [6.197, 0.546, 12.576], [5.689, 0.572, 6.05], [8.088, 7.968, 6.914], [10.138, 7.206, 8.348], [9.974, 1.469, 10.796], [1.354, 7.145, 13.346], [7.682, 10.33, 12.411], [8.391, 1.663, 7.423], [3.679, 3.088, 10.326], [6.766, 9.087, 8.899], [2.854, 0.858, 6.096], [1.548, 0.157, 5.424], [4.211, 0.313, 5.38], [0.77, 0.818, 9.955], [10.032, 6.539, 9.843], [7.004, 3.013, 17.735], [3.611, 10.456, 12.487], [6.939, 4.665, 11.445], [2.116, 3.342, 10.482], [4.683, 4.481, 6.933], [6.991, 5.617, 10.128], [3.763, 2.422, 15.392], [4.429, 4.351, 11.01], [9.103, 2.318, 9.735], [3.076, 2.492, 6.171], [3.896, 8.995, 11.817], [0.261, 5.101, 10.157], [6.43, 4.784, 8.815], [8.465, 6.208, 9.971], [9.149, 4.119, 7.828], [5.54, 4.312, 12.193], [2.651, 0.53, 7.706], [2.551, 8.298, 11.27], [9.586, 7.378, 6.814], [9.504, 0.503, 5.389], [8.792, 3.213, 5.389], [6.974, 1.133, 5.199], [1.218, 4.673, 12.592], [6.045, 9.573, 6.544], [4.783, 1.375, 12.584], [5.433, 1.809, 7.086], [8.686, 4.574, 6.334], [8.897, 0.581, 11.586], [8.166, 6.572, 14.802], [0.847, 3.99, 11.198], [1.196, 0.878, 8.34], [8.22, 10.136, 13.9], [10.424, 8.464, 5.917], [8.811, 2.795, 19.659], [5.129, 1.792, 16.044], [1.693, 2.828, 19.816], [8.743, 6.89, 18.103], [10.498, 1.455, 21.69], [3.463, 4.186, 19.414], [5.268, 8.095, 19.824], [3.098, 10.472, 17.593], [5.431, 1.695, 18.084], [10.505, 4.232, 19.306], [10.499, 9.577, 19.43], [6.98, 9.513, 19.376], [6.998, 5.234, 23.078], [8.759, 5.344, 19.619], [5.249, 9.186, 23.443], [5.383, 2.87, 19.828], [5.249, 7.818, 21.972], [9.567, 3.775, 14.746], [3.493, 3.983, 21.493], [6.998, 6.701, 21.684], [10.501, 3.983, 21.496], [10.497, 5.232, 23.081], [3.496, 1.454, 21.687], [2.018, 0.222, 14.021], [5.245, 3.936, 23.443], [1.75, 9.182, 23.444], [8.801, 7.401, 16.059], [10.497, 6.702, 21.688], [1.755, 0.171, 19.677], [1.75, 3.935, 23.455], [1.747, 1.125, 23.505], [8.748, 1.129, 23.504], [1.734, 8.112, 19.834], [8.744, 6.38, 23.502], [7.005, 3.981, 21.495], [5.249, 1.127, 23.497], [5.154, 5.384, 19.433], [5.248, 2.568, 21.972], [7.005, 9.231, 21.489], [1.789, 1.565, 18.128], [1.747, 7.817, 21.97], [1.746, 6.379, 23.502], [8.748, 7.819, 21.97], [1.579, 6.848, 18.188], [10.439, 5.705, 17.842], [8.742, 0.163, 19.656], [8.916, 1.721, 16.246], [1.738, 5.356, 19.634], [10.498, 10.479, 23.076], [3.466, 9.468, 19.408], [3.53, 8.044, 17.966], [7.088, 7.586, 14.092], [3.499, 6.703, 21.688], [7.0, 10.482, 23.074], [10.5, 9.231, 21.488], [6.894, 8.242, 17.843], [7.001, 4.319, 19.339], [8.699, 8.116, 19.792], [1.747, 2.57, 21.979], [8.75, 2.572, 21.977], [3.497, 10.478, 23.074], [8.753, 3.937, 23.454], [4.05, 4.008, 15.407], [10.503, 8.27, 17.915], [3.497, 5.231, 23.079], [7.001, 1.453, 21.685], [7.033, 5.742, 17.85], [5.249, 6.379, 23.505], [8.751, 9.185, 23.446], [5.343, 6.907, 18.035], [3.497, 9.23, 21.488], [0.314, 1.293, 14.425], [3.572, 2.657, 18.102], [3.26, 5.42, 17.685], [9.468, 9.884, 15.63], [0.295, 3.007, 17.628], [5.173, 10.631, 19.383], [1.502, 4.816, 15.331], [0.911, 9.601, 12.781], [1.223, 9.674, 15.614], [7.175, 0.484, 17.85], [2.778, 9.014, 16.295], [5.414, 7.001, 14.101], [8.732, 1.506, 18.231], [4.28, 1.83, 11.112], [0.547, 5.624, 13.939], [7.254, 3.117, 15.219], [10.559, 2.668, 15.601], [10.406, 0.494, 17.873], [5.144, 5.438, 13.273], [2.053, 7.178, 16.179], [3.65, 1.793, 13.855], [4.716, 6.784, 15.863], [3.128, 5.55, 15.884], [7.288, 5.276, 15.176]]}, "notes_on_the_results": {"known_limit": "Where our DFT code holds a lanthanide's 4f shell in the core, it uses pslibrary's PAW files with an added f projector. That projector was set by agreement with VASP, so a repeat in VASP isn't wholly independent. "}, "run_times": ["melt and quench of 2 cells with the learned potential PET-MAD, 64 runs (167 atoms): 2,032 to 8,424 s each on 4 vCPUs (AMD EPYC, Intel Xeon).", "r²SCAN relaxation in our DFT code, 128 runs (167 atoms): 123 to 1,285 s each on 16 vCPUs (AMD EPYC, Intel Xeon).", "HSE06 single point in our DFT code, 4 runs (167 atoms): 502 to 1,219 s each on 16 vCPUs (AMD EPYC, Intel Xeon)."]}